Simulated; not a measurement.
{"formula": "Zn5SeS4", "space_group": "I-4m2", "property": "point defect", "of": {"defect": "Se on Zn's site", "site": ["Zn", "4e", 0, 0, 0.1957]}, "method": {"name": "r²SCAN supercell at one k-point, searched from several starting structures in PBEsol, corrected for its size, and set against HSE06's band edges", "program": "VASP 6.6.1, with our DFT code for the band edges and the permittivity, and pydefect 0.10.1 for the correction", "known_error": "This sort of defect wasn't checked systematically, but donors' levels deeper than 0.1 eV were 0.4 eV from measured ones on average, and anion vacancies' 0.6 eV; formation energies were 0.5 eV off for Schottky and Frenkel pairs, nearly all in halides, and a like calculation of neutral oxygen vacancies was 0.8 eV off."}, "notes": ["Charges from +4 to −2 were calculated, in a supercell of 90 atoms whose images lie 11.6 Å apart. There, at one mean-value k-point, away from Γ, VASP relaxed 29 defect structures with PBEsol, and then, with r²SCAN, the best at each charge that the defect held. A relaxation stops, often at its first step in the second functional, once it is predicted to gain under 4 meV more in the first or 8 meV in the second, and that gain is counted. One that runs out of steps may have up to 50 meV left. The size correction (after Kumagai and Oba) uses a static permittivity of 8.7. Of three sites it is on the one that is lowest at a charge of +4, by 0.40 and 0.41 eV in PBEsol. Its other charges were started only there, and on another site its levels may differ.", "The remaining notes are on the crystal's structure and ground state.", "The gap in r²SCAN is typically 20 to 30% too narrow, by our tests."], "caution": "Some of these results are doubtful; see the notes after them.", "values": {"host_band_gap_eV": 3.05, "stable_charges": [2, 1, 0, -1, -2], "transition_levels": [{"charges": "+2/+1", "above_valence_band_eV": 0.34, "below_conduction_band_eV": 2.71}, {"charges": "+1/0", "above_valence_band_eV": 0.78, "below_conduction_band_eV": 2.26}, {"charges": "0/-1", "above_valence_band_eV": 2.1, "below_conduction_band_eV": 0.94}, {"charges": "-1/-2", "above_valence_band_eV": 2.28, "below_conduction_band_eV": 0.77}], "formation_energy_with_fermi_level_at_valence_band_top_eV": {"+2": 0.94, "+1": 1.27, "0": 2.06, "-1": 4.16, "-2": 6.44}, "formation_energy_with_fermi_level_in_mid_gap_eV": 2.06, "growth_for_these_energies": {"favours_the_defect": "most", "chemical_potentials_from_elements_at_0_K_eV": {"Se": 0.0, "Zn": -1.7}, "in_equilibrium_with": ["the phases into which the crystal would decompose, in its place", "elemental Se", "solid ZnSe from the Materials Project"]}, "opposite_growth": {"chemical_potentials_from_elements_at_0_K_eV": {"Se": -1.7, "Zn": 0.0}, "in_equilibrium_with": ["the phases into which the crystal would decompose, in its place", "elemental Zn", "solid ZnSe from the Materials Project"], "adds_to_formation_energy_eV": 3.4}, "unpaired_electrons": {"+2": 0, "+1": 1, "0": 0, "-1": 1, "-2": 0}, "capture_of_a_carrier": {"charge_before": -1, "captures": "hole", "zero_phonon_line_eV": 2.1, "relaxation_energy_eV": 1.08, "mean_phonon_energy_meV": null, "huang_rhys_factor": null, "classical_barrier_to_nonradiative_capture_eV": null, "emission_peak_if_radiative_eV": 1.02, "emission_width_at_300_K_eV": 0.56}}, "structure": {"cell": {"a": 3.851, "c": 27.201}, "sites": [["Zn", "2a", 0, 0, 0], ["Zn", "4e", 0, 0, 0.1957], ["Zn", "4e", 0, 0, 0.4022], ["Se", "2c", 0, 0.5, 0.25], ["S", "4f", 0, 0.5, 0.0489], ["S", "4f", 0, 0.5, 0.6468]], "relaxed_in": "r²SCAN", "starting_structure": "a calculated one from the Materials Project"}, "ground_state": {"method": "r²SCAN", "program": "our DFT code", "energy_above_hull_meV_per_atom": 6, "magnetic_order": "none"}, "notes_on_the_results": {"notes": ["Aligned by the mean electrostatic potential, HSE06's valence-band top lies 0.41 eV below r²SCAN's, and its conduction-band bottom 0.20 eV above r²SCAN's, whose gap is 2.43 eV with the supercell's settings. Unless it is said below, a deep level stays put while those edges move, so its depth changes by that edge's shift.", "At a charge of +2, it has 2 Se at 2.49 Å and 2 S at 2.52 Å, where Zn had 2 S at 2.34 Å and 2 Se at 2.43 Å. At a charge of +1, with one unpaired electron and 78% of the atoms' spin on one Se and one S, it has 2 Se at 2.48 Å and 2 S at 2.54 to 2.96 Å, where Zn had 2 S at 2.34 Å and 2 Se at 2.43 Å, and lies 0.5 Å off the site. At a charge of 0, it has 2 Se at 2.49 Å and 1 S at 2.52 Å, where Zn had 2 S at 2.34 Å and 2 Se at 2.43 Å (of which 1 S is now 3.29 Å away), and lies 0.9 Å off the site. At a charge of −1, with one unpaired electron and 60% of the atoms' spin on one Se, it has 2 S at 2.42 Å and 1 Se at 3.01 Å, where Zn had 2 S at 2.34 Å and 2 Se at 2.43 Å (of which 1 Se is now 3.31 Å away), and lies 1.1 Å off the site. At a charge of −2, it has 2 S at 2.36 to 2.58 Å and 2 Zn at 2.58 Å, where Zn had 2 S at 2.34 Å and 2 Se at 2.43 Å (of which 2 Se are now 3.38 Å away), and lies 1.4 Å off the site, and one S atom has moved 1.1 Å away from the defect's site.", "These energies put the crystal 6 meV per atom above its competing phases of other formulas, which is within the functional's error, so it is taken as level with them, which narrows the chemical potentials' range or fixes them.", "At a charge of −1 the defect can capture a hole from the valence-band top, which frees 2.10 eV. The atoms then rearrange, by 16.5 amu^½ Å in mass-weighted distance, and give 1.08 eV to phonons, so the emission peaks at 1.02 eV. Of that relaxation, 0.10 eV is the correction for the cell's size, mostly for the ions' polarisation beyond it. The motion and its forces are only those within the cell. An atom moves by 1.5 Å or more, so that distance is too long if a like site lies nearer. By the forces that set off that motion, the phonons' mean energy is 14 meV, and so the Huang–Rhys factor is 76. That makes the band 0.29 eV wide at half its height in the cold, and 0.56 eV at 300 K. The two states' parabolas cross 0.24 eV up, which is the classical barrier to capture without light. Any error in HSE06's gap passes into these energies. One pair of parabolas doesn't describe so long a move, so the phonons' energy, the Huang–Rhys factor and the barrier can't be trusted. In our tests in GaN, this method's emission peaks were 0.15 to 0.9 eV too low.", "The level (+2/+1) lies inside r²SCAN's own valence band, and would leave the gap if it moved with that edge to HSE06's. The charge −1 is stable by only 0.09 eV, which is within this method's error, so it may not be stable at all. Only the nearest neighbours are listed, so longer bonds may be left out. HSE06 often makes so wide a gap too narrow, by a few tenths of an eV or, in the widest, by over 2 eV, so levels may lie further from one edge or both than is given, and one just inside the true gap may be missed. The edges' error also passes into the formation energies of charged states, and of those with a shallow or localised carrier."]}, "run_times": {"this_property": ["Our DFT code, r²SCAN single point (10 atoms, 49 k-points): 9 s on 4 vCPUs (AMD EPYC).", "Our DFT code, HSE06 single point (10 atoms, 49 k-points): 41 s on 16 vCPUs (AMD EPYC).", "Our DFT code, r²SCAN single point with band energies (10 atoms, 144 k-points, bands at 4 k-points): 14 s on 4 vCPUs (AMD EPYC).", "Our DFT code, r²SCAN DFPT Γ-point phonons, permittivity and Born charges with their ground state (10 atoms, 81 k-points, further k-points of its own for the field's response): 33 s on 16 vCPUs (AMD EPYC).", "pydefect, finite-size charge corrections, 28 runs: 2 to 4 s each on 4 vCPUs (AMD EPYC), summing to 72 s.", "Its runs, timed or not, include those on the perfect crystal, and any on an element, but not those behind its hull of competing phases."]}}